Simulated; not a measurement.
{"formula": "Pb3ZrTi2O9", "space_group": "Pmm2", "property": "surface energy and band edges", "of": {"face": "(0 1 0)", "terminations": ["PbO, with TiO2 at 1.90 Å, PbO at 3.82 Å and TiO2 at 5.74 Å beneath it as cut", "ZrO2, with PbO at 2.07 Å beneath it as cut"]}, "method": {"name": "r²SCAN on a slab, with HSE06 for the band edges that are marked so", "program": "dft", "known_error": "In our tests on ten faces, ionisation energies were on average 0.4 eV off in HSE06 and 0.8 in r²SCAN, and up to 1.1 and 1.7 too low (MgO), and seven faces' affinities 0.3 and 0.4 eV off on average, and up to 0.9 and 1.2; the surface energy is untested."}, "notes": ["The slab's two sides differ, so its energy and stress are their means, and any pair of numbers is in the order of the terminations.", "The slab is bare and stoichiometric. A learned potential (PET-OMat) chose its cut and starting positions, from which r²SCAN relaxed it, with its middle held. A reconstruction may have been missed.", "The remaining notes are on the crystal's structure and ground state.", "The gap in r²SCAN is typically 20 to 30% too narrow, by our tests."], "structure": {"cell": {"a": 3.965, "b": 11.792, "c": 4.367}, "sites": [["Pb", "1a", 0, 0, 0], ["Pb", "2g", 0, 0.3251, 0.0011], ["Zr", "1d", 0.5, 0.5, 0.5586], ["Ti", "2h", 0.5, 0.1622, 0.5511], ["O", "1b", 0, 0.5, 0.6613], ["O", "1c", 0.5, 0, 0.6529], ["O", "1d", 0.5, 0.5, 0.1114], ["O", "2g", 0, 0.1625, 0.6438], ["O", "2h", 0.5, 0.163, 0.1517], ["O", "2h", 0.5, 0.3231, 0.6486]], "relaxed_in": "r²SCAN", "starting_structure": "a calculated one from the Materials Project", "slab": {"atoms": 30, "thickness_A": 23.6, "surface_cell": {"a": 3.97, "b": 4.37, "gamma": 90.0}}}, "values": {"mean_surface_energy_J_per_m2": 0.83, "ionisation_energy_eV": [4.86, 5.2], "electron_affinity_eV": [2.4, 2.73], "ionisation_energy_hse06_eV": [5.21, 5.59], "electron_affinity_hse06_eV": [1.83, 2.2], "mean_tensile_surface_stress_averaged_over_directions_N_per_m": 2.4, "outer_atoms_move_out_from_slab_middle_A": [{"Pb": -0.08, "O": -0.05}, {"Zr": -0.1, "O": {"least": -0.26, "greatest": 0.28}}]}, "ground_state": {"method": "r²SCAN", "program": "dft", "energy_above_hull_meV_per_atom": 23, "magnetic_order": "none"}, "notes_on_the_results": {"notes": ["The cut breaks 5.8 Pb–O (2.54 Å) and 5.8 Zr–O (2.12 Å) bonds per nm², besides 11.5 Pb–O (2.90 Å) contacts, for the two new faces together.", "The values leave out spin–orbit coupling, which takes the crystal's gap from 2.46 to 2.44 eV, and can move both band edges.", "Another cut of this face gives 0.84 J/m²."]}, "run_times": {"this_property": ["The learned potential PET-OMat, first guess at the structure, which DFT may not use (15 atoms): 14 s on 4 vCPUs (AMD EPYC).", "The learned potential PET-OMat, screening and relaxations of candidate slabs, 4 runs (at most 128 atoms): from 60 s (1 face) to 11 min (12 faces) on 16 vCPUs, summing to 17 min.", "r²SCAN single point, 10 runs (cell with vacuum): from 19 s (45 atoms, 10 k-points) to 2.2 min (150 atoms, 6 k-points) on 16 vCPUs (AMD EPYC), summing to 8.7 min.", "r²SCAN single point, 10 runs: from 15 s (15 atoms, 90 k-points) to 47 s (45 atoms, 6 k-points, cell with vacuum) on 4 vCPUs (AMD EPYC), summing to 4.7 min.", "r²SCAN relaxation in a fixed cell, 8 runs (cell with vacuum): from 12 s (15 atoms, 20 k-points, 7 steps) to 5.8 min (150 atoms, 4 k-points, 16 steps) on 16 vCPUs (AMD EPYC), summing to 13 min.", "r²SCAN single point with band energies, 4 runs (cell with vacuum): from 36 s (30 atoms, 30 k-points, bands at 39 k-points) to 5.6 min (150 atoms, 6 k-points, bands at 14 k-points) on 16 vCPUs (AMD EPYC), summing to 9.3 min.", "r²SCAN single point with band energies, 2 runs (15 atoms, bands at 1 k-point): 11 s (36 k-points) and 16 s (50 k-points) on 4 vCPUs (AMD EPYC).", "HSE06 single point with band energies (15 atoms, 50 k-points, bands at 5 k-points): 18 s on 16 vCPUs (AMD EPYC 9R45).", "HSE06 single point, 3 runs (cell with vacuum): from 69 s (15 atoms, 12 k-points) to 15 min (45 atoms, 6 k-points) on 16 vCPUs (AMD EPYC), summing to 21 min.", "HSE06 single point (90 atoms, 2 k-points, cell with vacuum): 45 min on 32 vCPUs (AMD EPYC).", "Together these used 43 vCPU-hours.", "These runs were for 5 cuts of its faces together."]}}